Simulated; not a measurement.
{"formula": "MgTe", "space_group": "R-3m", "property": "spin–orbit splittings at the band edges", "method": {"name": "r²SCAN with spin–orbit coupling", "program": "dft", "known_error": "In our tests on 11 semiconductors with no atom heavier than tellurium, r²SCAN's split-off energies were typically 5% under the measured ones (in Carrier and Wei, arXiv:cond-mat/0403409), while its gaps are usually too narrow, and its spin splittings have had only one test against measurement (Sakano et al., arXiv:1205.3005)."}, "notes": ["The bands, and so the gap, were made self-consistent with spin–orbit coupling, with no atom moved.", "The crystal has an inversion, which with time reversal keeps every level twofold, so no band's spins are split.", "Coordinates of k are in the reciprocal axes of the conventional cell.", "The remaining notes are on the crystal's structure and ground state.", "The gap in r²SCAN+rVV10 is typically 20 to 30% too narrow, by our tests.", "With spin–orbit coupling a gap in r²SCAN+rVV10 is usually too narrow, so it needn't be nearer the real one than the gap without."], "caution": "Some of these results are doubtful; see the notes after them.", "structure": {"cell": {"a": 4.633, "c": 21.359}, "sites": [["Mg", "6c", 0, 0, 0.1173], ["Te", "6c", 0, 0, 0.2526]], "relaxed_in": "r²SCAN+rVV10", "starting_structure": "a calculated one from the Alexandria database"}, "values": {"r²SCAN_gap_without_the_coupling_eV": 2.53, "r²SCAN_gap_with_the_coupling_eV": 2.39, "valence_top_at": "Γ", "conduction_bottom_at": "zone-boundary point k = (0, 0.5, 1)", "valence_spin_splitting_meV": 0, "valence_spin_splitting_coefficient_α_eV_Å": 0, "conduction_spin_splitting_meV": 0, "conduction_spin_splitting_coefficient_α_eV_Å": 0}, "measured": ["Measured on MgTe (F-43m): band gap 3.6 eV.", "Measured on MgTe (phase not stated): band gap 3.5 eV (approximate value).", "Measured on MgTe (phase not stated): band gap 3.49 eV."], "ground_state": {"method": "r²SCAN+rVV10", "program": "dft", "energy_above_hull_meV_per_atom": 71, "magnetic_order": "none"}, "notes_on_the_results": {"notes": ["Without the coupling, the valence edge at Γ has three levels within 571 meV. With it, the second pair of levels there lies 454 meV lower than the first, and the third 1.08 eV lower. The closest fit to one threefold level has a split-off energy of 740 meV. That doesn't count as a value, since levels so far apart may be unrelated, and fit by chance.", "Without the coupling, the conduction edge isn't a threefold level that lies clear of the other bands, so it gets no split-off energy.", "The remaining notes are on the crystal's structure and ground state.", "The crystal's relaxation began in space group P-3m1 with 12 atoms in the primitive cell, and ended within 0.03 Å of the higher symmetry of space group R-3m.", "The crystal lies 71 meV per atom above another structure of this formula, a measured one (COD 1538744) in space group P6_3mc."]}, "run_times": {"this_property": ["r²SCAN single point, 2 runs (4 atoms): 4 s (108 k-points) and 7 s (320 k-points) on 4 vCPUs (AMD EPYC).", "r²SCAN single point with band energies, 2 runs (4 atoms, 108 k-points): 5 s (bands at 48 k-points) and 5 s (bands at 13 k-points) on 4 vCPUs (AMD EPYC).", "r²SCAN+SOC single point with band energies (4 atoms, 108 k-points, with a search for the band edges over many further k-points): 5 s on 16 vCPUs (AMD EPYC).", "Together these used 2.7 vCPU-minutes."]}}